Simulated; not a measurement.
{"formula": "CaAu2Al4Si", "space_group": "P4/nmm", "property": "Mössbauer parameters", "of": {"nucleus": "197Au"}, "method": {"name": "r²SCAN", "program": "dft", "known_error": "Those of linear gold(I) were 11 to 38% too small, and those of square-planar gold(III) up to 1.9 mm/s off, most of all where the measured one is near zero."}, "notes": ["Spin–orbit coupling is left out, which can move the gradients at and beside Au. In our tests it moved some heavy elements' by next to nothing, and Bi's in Bi₂Se₃ by over half.", "The line was fitted to shifts from −1.47 to +2.45 mm/s, so one outside that range may be further off."], "caution": "Some of these results are doubtful; see the notes after them.", "values": {"sites": {"Au1": {"isomer_shift_mm_per_s": null, "quadrupole_splitting_mm_per_s": 0.89, "Vzz_1e21_V_per_m2": 8.37, "asymmetry": 0, "Vzz_axis": "along c"}, "Au2": {"isomer_shift_mm_per_s": null, "quadrupole_splitting_mm_per_s": -0.77, "Vzz_1e21_V_per_m2": -7.25, "asymmetry": 0, "Vzz_axis": "along c (towards a neighbouring Si)"}}}, "structure": {"origin_choice": 2, "cell": {"a": 5.989, "c": 8.385}, "sites": [["Ca", "2a", 0.75, 0.25, 0], ["Au", "2b", 0.75, 0.25, 0.5], ["Au", "2c", 0.25, 0.25, 0.1459], ["Al", "8j", 0.0012, 0.0012, 0.3215], ["Si", "2c", 0.25, 0.25, 0.8539]], "relaxed_in": "r²SCAN", "starting_structure": "a guess, made by putting other elements into another crystal's structure, and relaxing or resizing it with learned potentials"}, "ground_state": {"method": "r²SCAN", "program": "dft", "energy_above_hull_meV_per_atom": 0, "magnetic_order": "none"}, "notes_on_the_results": {"notes": ["The parameters are for atoms at rest. Velocities are for the γ ray of 77.3 keV. The splitting has the sign of eQVzz, for the ground level's tabulated quadrupole moment Q of +547 mb (Stone, IAEA, INDC(NDS)-0833, 2021). A site's number counts its element's sites in the structure's order.", "At Au1 the isomer shift comes out as +5.66 mm/s.", "At Au1, a coarser mesh of k-points changes the quadrupole splitting by 0.08 mm/s.", "At Au2 the isomer shift comes out as +4.94 mm/s.", "At Au2, a coarser mesh of k-points changes the quadrupole splitting by 0.05 mm/s.", "By Löwdin's projections in the DFT code, Au1's d orbitals hold 9.49 electrons, and dxy + dx²−y² − (dxz + dyz)/2 − dz² is −0.01, with z along the axis of Vzz; Au2's d orbitals hold 9.54 electrons, and dxy + dx²−y² − (dxz + dyz)/2 − dz² is +0.02, with z along the axis of Vzz. These counts move charge from anions to cations, so they compare only between sites with like neighbours, and to about 0.03 electron. A positive imbalance makes Vzz more positive, but uneven p orbitals, which aren't counted, often outweigh it.", "The isomer shift is against a source in Pt, from the density at the nucleus by a straight line that is fitted to the measured shifts of 12 sites. It misses those by nearly a fifth of their range, so the shift isn't given as a value."]}, "run_times": {"this_property": ["r²SCAN single point with electric field gradients (16 atoms, 640 k-points): 71 s on 4 vCPUs (Intel Xeon).", "r²SCAN single point with electric field gradients on a coarser k-mesh as a check (16 atoms, 294 k-points): 36 s on 4 vCPUs (Intel Xeon).", "r²SCAN single point (16 atoms, 294 k-points): 28 s on 4 vCPUs (AMD EPYC).", "Together these used 9.0 vCPU-minutes."]}}